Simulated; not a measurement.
{"formula": "YRe4B4", "space_group": "P4_2/nmc", "property": "orbital make-up of the electronic states", "method": {"name": "r²SCAN, with Löwdin's projections of the states", "program": "our DFT code", "known_error": "In our tests on 61 crystals, our DFT code and VASP agreed within 0.05 eV on a centre and 1 point on a share nine times in ten, but another choice of orbitals often changes a share by 10 to 60% of itself, and typically moves a centre by 0.1 eV, or by 0.3 for an early metal's d and 0.7 for a metal's p."}, "notes": ["Our DFT code projects the states on free atoms' orbitals, made orthogonal by Löwdin's method, and our own script averages over energy, so counts and shares are approximate.", "A shell's centre is the mean energy of the middle 80% of its filled states, over all its element's atoms, and its marks are the means around their 10% and 90% points. Its count includes its share of the bonds, so a formally empty shell has one too.", "Energies are from the Fermi level, and states are counted down to −12 eV, or −17 for Y 4d and B 2p. A shell may have gaps between its marks, so its centre is a mean and needn't be a level. Weight in a distant band can pull a mark far out, and the centre too.", "Densities of states are of both spins, and are converged to about 5%, except beside narrow peaks and in dips. Those at the Fermi level are averaged over about 0.1 eV, so beside a steep edge they take in its tail.", "The rest of the states lies in shells that aren't named, such as most elements' outer s, or in no orbital, as between the atoms. Most metals' empty p shells aren't projected on, so their neighbours' counts and shares take in part of that weight.", "The d shell of Y is wide enough to take in part of the neighbours' states, so its weight in the filled states and at the Fermi level can be too high.", "These states are calculated without spin–orbit coupling, which would split Re 5d."], "values": {"filled_shells": {"Y 4d": {"electrons_per_atom": 2.1, "centre_eV": -2.93, "lower_mark_eV": -8.4, "upper_mark_eV": -0.3}, "Re 5d": {"electrons_per_atom": 5.9, "centre_eV": -3.35, "lower_mark_eV": -7.0, "upper_mark_eV": -0.6}, "B 2p": {"electrons_per_atom": 2.5, "centre_eV": -4.71, "lower_mark_eV": -8.1, "upper_mark_eV": -1.7}}, "states_at_the_fermi_level_per_eV_per_atom": 0.62, "mean_states_per_eV_per_atom_in_ranges_from_the_fermi_level": {"−1.5 to 0 eV": 0.56, "−0.3 to 0 eV": 0.65, "0 to 0.3 eV": 0.59, "0 to 1.5 eV": 0.44}, "shares_at_the_fermi_level_percent": {"Re 5d": 71, "Y 4d": 11, "B 2p": 11, "the rest": 7}, "states_at_the_fermi_level_per_eV_per_atom_of_its_element": {"Y 4d": 0.64, "Re 5d": 0.99, "B 2p": 0.15}}, "structure": {"origin_choice": 2, "cell": {"a": 5.327, "c": 7.694}, "sites": [["Y", "2a", 0.75, 0.25, 0.75], ["Re", "8g", 0.25, 0.5002, 0.61], ["B", "8g", 0.25, 0.0798, 0.8917]], "relaxed_in": "r²SCAN", "starting_structure": "a calculated one from the Materials Project"}, "ground_state": {"method": "r²SCAN", "program": "our DFT code", "energy_above_hull_meV_per_atom": 238, "magnetic_order": "none"}, "notes_on_the_results": {"notes": ["Within 1.5 eV of the Fermi level the density of states, per eV and atom and averaged over about 0.1 eV, is highest (0.70) at −0.45 eV. Within 1.5 eV of the Fermi level it is lowest (0.28) at +1.25 eV."]}, "run_times": {"this_property": ["Our DFT code, r²SCAN single point with density of states (18 atoms, 245 k-points, 1,521-point k-mesh for the density of states): 23 s on 16 vCPUs (AMD EPYC)."]}}